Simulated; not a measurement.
{"formula": "YMnAl2", "space_group": "Cmcm", "property": "magnetocrystalline anisotropy and orbital moments", "method": {"name": "r²SCAN with spin–orbit coupling, in the projected form, by second variation, summed by tetrahedra", "program": "dft", "known_error": "On 20 ferromagnetic metals in our tests, given their measured structures and orders, it had the measured easy direction for 16 and the anisotropy constant within a factor of two for 10, but another order can reverse its sign. r²SCAN has no unique form for spins that can tilt. On 60 random magnets with small cells, in the DFT code but with smearing, older PAW data and coarser k-meshes, the spin–orbit part in its multicollinear form, which we trust less, differed from the projected form's by a median of 21%, and had the other sign for 6. In the projected form, second variation came within 10% of self-consistent runs for 56 of the 58 of those that had both."}, "notes": ["The anisotropy field is 2K/M, the magnetic hardness is √(K/μ₀M²), and the bound on the energy product is for a coercivity as large as that field.", "The anisotropy is for 0 K, and includes the dipolar energy. We haven't tested the orbital moments against measurements.", "The remaining notes are on the crystal's structure and ground state.", "r²SCAN can give a metal moments that are too large, or that the real one lacks, and can choose the wrong order."], "structure": {"cell": {"a": 4.357, "b": 10.493, "c": 6.77}, "sites": [["Y", "4c", 0, 0.0746, 0.25], ["Mn", "4c", 0, 0.7918, 0.25], ["Al", "8f", 0, 0.3657, 0.0568]], "relaxed_in": "r²SCAN", "starting_structure": "a calculated one from the Alexandria database"}, "values": {"anisotropy_constant_MJ_per_m3": 0.14, "anisotropy_energy_meV_per_magnetic_atom": 0.067, "easy_axis": "a", "hard_axis": "c", "direction_is_clear_of_the_k_point_error": true, "anisotropy_field_T": 0.74, "magnetic_hardness_parameter": 0.88, "bound_on_the_energy_product_kJ_per_m3": 45, "spin_magnetisation_T": 0.47, "orbital_moments_μB": {"spins along a": {"Y": -0.007, "Mn": 0.013}, "spins along b": {"Y": -0.005, "Mn": 0.012}}}, "ground_state": {"method": "r²SCAN", "program": "dft", "energy_above_hull_meV_per_atom": 49, "magnetic_order": "ferromagnetic"}, "notes_on_the_results": {"notes": ["Spin–orbit coupling is added to the collinear state by second variation. In r²SCAN the spin moments within atomic spheres are Y −0.17, Mn 3.60, Al −0.06 μB.", "The easiest direction is a. Spins along b cost 0.067 meV per magnetic atom more, and along c, the hardest, 0.099. The barrier between the first two is K = 0.139 MJ/m³, to within about 0.005 from the k-points and how they are summed.", "In meV per magnetic atom, the energy along b less that along a is made of +0.044 from spin–orbit coupling in second variation with smearing, −0.003 from removing the smearing and +0.026 from the dipolar fields between the atoms (without a sample's shape). Half the change in each element's spin–orbit energy is Y −0.019, Mn +0.062, Al +0.001. That splits what two elements cause together equally between them, and would add up to the first part if second order were exact.", "Orbital moments are means over a site's atoms, projected on orthogonalised (Löwdin) atomic orbitals, in second variation, and positive where parallel to the atom's spin.", "The dipolar part is summed over the spin density of the run without spin–orbit coupling. It leaves out each atom's field on itself, taking an atom to be all the points that lie nearest to it.", "In its projected form, r²SCAN sees the spin density only along the direction that is being tested, so a tilt of the spins away from that direction has no exchange field.", "The finest k-mesh has 2,400 points. The directions' energies are summed on it by tetrahedra, which have no smearing but converge more slowly with the k-mesh. The density, the spin and orbital moments and the elements' shares have a Gaussian smearing of 0.1 eV. The PAW data and the cutoff, of 528 eV, are the defaults of the DFT code."]}, "run_times": {"this_property": ["r²SCAN single point (8 atoms, 300 k-points, spin-polarised): 27 s on 4 vCPUs (Intel Xeon).", "NumPy and SciPy, dipolar sum over the spin density: 5 s on 4 vCPUs (Intel Xeon).", "r²SCAN single point with force-theorem magnetic anisotropy, continued from the converged state (8 atoms, 300 k-points, 2,400-point k-mesh for the non-self-consistent bands, spin-polarised): 3.4 min on 4 vCPUs (Intel Xeon).", "Together these used 16 vCPU-minutes."]}}